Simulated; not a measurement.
{"formula": "Er3CuGeS7", "space_group": "P6_3", "property": "spontaneous polarisation and its reversal", "method": {"name": "r²SCAN, with a search for a non-polar structure from which the Berry phase could be followed, at 0 K", "program": "Our DFT code, with our own scripts for that search", "known_error": "In our tests on eight crystals a second program repeated the reference's energy within about 4 meV per atom, but those references all had sound paths to their crystals, and lay less than 200 meV per atom above them."}, "notes": ["The reference was relaxed with its symmetry held, and is given with its own axes, origin and order of sites.", "Of three far references that were found, DFT was given only the two that a learned potential, PET-OMat, chose after relaxing each itself. No value here is the potential's.", "References were sought only in the crystal's primitive cell. An antipolar order that needs a larger cell wasn't tried, and could lie far lower, even below the crystal.", "The remaining notes are on the crystal's structure and ground state.", "Er is calculated as trivalent, with its 4f electrons held in the core, so their moment and levels are left out. Its PAW file is pslibrary's, regenerated with an added f projector that was set by agreement with VASP.", "r²SCAN puts Cu's and Ag's filled d levels too high, so such a compound's gap is typically 0.6 to 1.1 eV too narrow, and can close."], "caution": "Some of these results are doubtful; see the notes after them.", "values": {"spontaneous_polarisation_μC_per_cm2": null, "switching_barrier_upper_bound_meV_per_atom": null, "polar_well_depth_upper_bound_meV_per_atom": null, "ideal_switching_field_upper_bound_MV_per_cm": null, "reference_energy_above_the_crystal_meV_per_atom": 216, "reference_structure": {"space_group": "P-1", "cell": {"a": 5.262, "b": 9.894, "c": 10.033, "alpha": 62.68, "beta": 89.2, "gamma": 87.36}, "sites": [["Er", "2i", 0.2274, 0.8493, 0.8432], ["Er", "2i", 0.2418, 0.3315, 0.3531], ["Er", "2i", 0.2705, 0.3006, 0.8139], ["Cu", "2i", 0.2523, 0.5, 0.0006], ["Ge", "2i", 0.1692, 0.9099, 0.3232], ["S", "1a", 0, 0, 0], ["S", "1b", 0, 0, 0.5], ["S", "1d", 0.5, 0, 0], ["S", "1h", 0.5, 0.5, 0.5], ["S", "2i", 0.0839, 0.6578, 0.4287], ["S", "2i", 0.2364, 0.6294, 0.1349], ["S", "2i", 0.2546, 0.6194, 0.7513], ["S", "2i", 0.2648, 0.246, 0.1266], ["S", "2i", 0.4082, 0.1292, 0.6451]]}}, "structure": {"cell": {"a": 9.706, "c": 5.886}, "sites": [["Er", "6c", 0.1407, 0.3593, 0], ["Cu", "2a", 0, 0, 0.086], ["Ge", "2b", "1/3", "2/3", 0.4199], ["S", "2b", "1/3", "2/3", 0.7938], ["S", "6c", 0.0961, 0.5735, 0.2586], ["S", "6c", 0.1068, 0.2609, 0.5589]], "relaxed_in": "r²SCAN", "starting_structure": "a calculated one from the Materials Project"}, "ground_state": {"method": "r²SCAN", "program": "our DFT code", "energy_above_hull_meV_per_atom": 0, "magnetic_order_without_4f_moments": "none"}, "notes_on_the_results": {"notes": ["No polarisation or barrier is given. The reference is a non-polar structure halfway to the reversed crystal, but it has no gap, or one under 0.15 eV, in r²SCAN (whose gaps are usually too narrow). Each atom is taken straight to a nearby place of its kind in the reversed copy, so routes on which a group turns far, and most on which layers slide, aren't tried.", "With no path to it, a reference this high says little of how firmly the crystal is polar, and no depth is given for the polar well.", "The search went on to far references, which take a large shear, or a shift of over 1.2 Å for some atom or 0.56 Å as a root mean square. Their paths' values are printed only for comparison, since a real crystal may well not switch by so long a route.", "A far one, in space group P6_322, lies 308 meV per atom above the crystal. Its unrelaxed path's barrier is 308 meV per atom, and it carries 6.6 μC/cm².", "A far one, in space group P6_3/m, lies 344 meV per atom above the crystal. Its unrelaxed path's barrier is 344 meV per atom, and it carries 36.0 μC/cm²."]}, "run_times": {"this_property": ["Our DFT code, r²SCAN relaxation, 8 runs (24 atoms): from 10 s (54 k-points, 2 steps) to 1.9 min (200 k-points, 7 steps) on 16 vCPUs (AMD EPYC), summing to 5.4 min.", "Our DFT code, r²SCAN single point, 2 runs (24 atoms): 14 s (112 k-points) and 40 s (200 k-points) on 16 vCPUs (AMD EPYC).", "The learned potential PET-OMat, screening of polarisation-switching paths (24 atoms, 3 paths): 12 s on 4 vCPUs (Intel Xeon).", "Our DFT code, r²SCAN single point with band energies, 4 runs (24 atoms, 54 k-points): from 9 s (bands at 24 k-points) to 25 s (bands at 50 k-points) on 16 vCPUs (AMD EPYC), summing to 65 s.", "Our DFT code, r²SCAN single point with band energies (24 atoms, 54 k-points, bands at 3 k-points): 37 s on 4 vCPUs (AMD EPYC).", "Our DFT code, r²SCAN single point with Berry-phase polarisation, 22 runs (24 atoms, 54 k-points): 27 to 36 s each on 4 vCPUs (AMD EPYC), summing to 12 min.", "Together these used 2.8 vCPU-hours."]}}